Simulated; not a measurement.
{"formula": "BaSn2S4", "space_group": "Pnma", "property": "electronic permittivity and Born charges", "method": {"name": "HSE06 perturbation theory, with the ions held, on the structure from r²SCAN+rVV10", "program": "dft", "known_error": "In our tests of HSE06 on 19 crystals without moments, the electronic permittivity was typically 2% from the measured one, and at worst 35% too low."}, "notes": ["The indices and the reflectance, at normal incidence, hold well below the gap and above the vibrations, and the polarisability is by Clausius and Mossotti's relation. A single permittivity is a mean over directions, and the single index and the reflectance follow from the mean electronic permittivity. The principal indices are listed lowest first, and the birefringence is their spread.", "Tensors have x along a and y in the plane of a and b, and a Born tensor is that of the atom at its site's listed position, with a row for each direction of the field. An element's sites are numbered in the structure's order.", "The values leave out spin–orbit coupling.", "The remaining notes are on the crystal's structure and ground state.", "The gap in r²SCAN+rVV10 is typically 20 to 30% too narrow, by our tests."], "caution": "Some of these results are doubtful; see the notes after them.", "structure": {"cell": {"a": 14.942, "b": 8.839, "c": 6.649}, "sites": [["Ba", "4c", 0.2287, 0.25, 0.4689], ["Sn", "4a", 0, 0, 0], ["Sn", "4c", 0.419, 0.25, 0.9047], ["S", "4c", 0.0642, 0.25, 0.7548], ["S", "4c", 0.4219, 0.25, 0.2621], ["S", "8d", 0.1563, 0.5375, 0.2546]], "relaxed_in": "r²SCAN+rVV10", "starting_structure": "a calculated one from the Alexandria database"}, "values": {"electronic_permittivity": 5.26, "refractive_index": 2.29, "principal_refractive_indices": [2.144, 2.338, 2.394], "birefringence": 0.25, "reflectance_below_the_gap": 0.154, "electronic_polarisability_Å3_per_formula_unit": 30.8, "electronic_permittivity_tensor": [[4.6, 0, 0], [0, 5.47, 0], [0, 0, 5.73]], "born_charges_e": [{"site": "Ba", "mean": 2.78, "tensor": [[3.55, 0, 0.39], [0, 2.52, 0], [-0.14, 0, 2.26]]}, {"site": "Sn1", "mean": 3.52, "tensor": [[2.39, -0.74, 0.6], [-0.96, 4.51, -0.94], [0.43, -0.07, 3.67]]}, {"site": "Sn2", "mean": 2.94, "tensor": [[1.81, 0, 0.17], [0, 2.53, 0], [-0.21, 0, 4.48]]}, {"site": "S1", "mean": -2.34, "tensor": [[-1.85, 0, 0.15], [0, -2.88, 0], [0.24, 0, -2.29]]}, {"site": "S2", "mean": -2.35, "tensor": [[-1.37, 0, -0.36], [0, -1.99, 0], [-0.35, 0, -3.7]]}, {"site": "S3", "mean": -2.28, "tensor": [[-2.27, 0.31, -0.28], [0.11, -2.34, -0.36], [-0.5, -0.19, -2.21]]}]}, "ground_state": {"method": "r²SCAN+rVV10", "program": "dft", "energy_above_hull_meV_per_atom": 102, "magnetic_order": "none"}, "notes_on_the_results": {"notes": ["Those differ slightly, which adds to the error of any difference between the runs, and can by itself fail a check.", "The field's k-mesh was a little too coarse. So HSE06's response is corrected by two thirds of the change that r²SCAN shows from that mesh to a converged one, since HSE06's electronic permittivity changed by about that share in our tests. Uncorrected, the mean electronic permittivity is 5.17.", "The structure's stability wasn't tested in HSE06. In r²SCAN+rVV10 a vibration at Γ is imaginary, at 52i cm⁻¹."]}, "run_times": {"this_property": ["HSE06 single point (28 atoms, 6 k-points): 29 s on 16 vCPUs (Intel Xeon).", "HSE06 DFPT permittivity and Born charges with their ground state (28 atoms, 6 k-points): 27 min on 32 vCPUs (Intel Xeon).", "r²SCAN DFPT permittivity and Born charges with their ground state (28 atoms, 6 k-points): 4.0 min on 16 vCPUs (Intel Xeon).", "r²SCAN DFPT permittivity and Born charges with their ground state (28 atoms, 16 k-points, further k-points of its own for the field's response): 90 s on 16 vCPUs (Intel Xeon).", "Together these used 16 vCPU-hours."]}}